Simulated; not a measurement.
{"formula": "ZrPd8Sn2", "space_group": "C2/m", "property": "orbital make-up of the electronic states", "method": {"name": "r²SCAN, with Löwdin's projections of the states", "program": "our DFT code", "known_error": "In our tests on 61 crystals, our DFT code and VASP agreed within 0.05 eV on a centre and 1 point on a share nine times in ten, but another choice of orbitals often changes a share by 10 to 60% of itself, and typically moves a centre by 0.1 eV, or by 0.3 for an early metal's d and 0.7 for a metal's p."}, "notes": ["Our DFT code projects the states on free atoms' orbitals, made orthogonal by Löwdin's method, and our own script averages over energy, so counts and shares are approximate.", "A shell's centre is the mean energy of the middle 80% of its filled states, over all its element's atoms, and its marks are the means around their 10% and 90% points. Its count includes its share of the bonds, so a formally empty shell has one too.", "Energies are from the Fermi level, and states are counted down to −12 eV, or −17 for Zr 4d, Sn 5s and Sn 5p. A shell may have gaps between its marks, so its centre is a mean and needn't be a level. Weight in a distant band can pull a mark far out, and the centre too.", "Densities of states are of both spins, and are converged to about 5%, except beside narrow peaks and in dips. Those at the Fermi level are averaged over about 0.1 eV, so beside a steep edge they take in its tail.", "The rest of the states lies in shells that aren't named, such as most elements' outer s, or in no orbital, as between the atoms. Most metals' empty p shells aren't projected on, so their neighbours' counts and shares take in part of that weight.", "These states are calculated without spin–orbit coupling, which would split Sn 5p."], "values": {"filled_shells": {"Zr 4d": {"electrons_per_atom": 2.7, "centre_eV": -2.89, "lower_mark_eV": -4.8, "upper_mark_eV": -0.4}, "Pd 4d": {"electrons_per_atom": 9.3, "centre_eV": -2.93, "lower_mark_eV": -4.7, "upper_mark_eV": -1.2}, "Sn 5s": {"electrons_per_atom": 1.4, "centre_eV": -7.95, "lower_mark_eV": -9.8, "upper_mark_eV": -1.8}, "Sn 5p": {"electrons_per_atom": 2.6, "centre_eV": -3.86, "lower_mark_eV": -6.0, "upper_mark_eV": -0.6}}, "states_at_the_fermi_level_per_eV_per_atom": 0.42, "mean_states_per_eV_per_atom_in_ranges_from_the_fermi_level": {"−1.5 to 0 eV": 0.84, "−0.3 to 0 eV": 0.51, "0 to 0.3 eV": 0.38, "0 to 1.5 eV": 0.3}, "shares_at_the_fermi_level_percent": {"Pd 4d": 40, "Sn 5p": 20, "Zr 4d": 15, "Sn 5s": 5, "the rest": 20}, "states_at_the_fermi_level_per_eV_per_atom_of_its_element": {"Zr 4d": 0.71, "Pd 4d": 0.23, "Sn 5s": 0.11, "Sn 5p": 0.46}}, "structure": {"cell": {"a": 14.43, "b": 4.102, "c": 6.538, "beta": 110.81}, "sites": [["Zr", "2a", 0, 0, 0], ["Pd", "4i", 0.0963, 0, 0.4523], ["Pd", "4i", 0.1757, 0, 0.9212], ["Pd", "4i", 0.3531, 0, 0.7949], ["Pd", "4i", 0.4642, 0, 0.2652], ["Sn", "4i", 0.2915, 0, 0.3374]], "relaxed_in": "r²SCAN", "starting_structure": "a calculated one from the Alexandria database"}, "ground_state": {"method": "r²SCAN", "program": "our DFT code", "energy_above_hull_meV_per_atom": 68, "magnetic_order": "none"}, "notes_on_the_results": {"notes": ["Within 1.5 eV of the Fermi level the density of states, per eV and atom and averaged over about 0.1 eV, is highest (1.58) at the lower end of that range. Within 1.5 eV of the Fermi level it is lowest (0.22) at +1.15 eV."]}, "run_times": {"this_property": ["Our DFT code, r²SCAN single point with density of states (11 atoms, 486 k-points, 3,179-point k-mesh for the density of states): 2.1 min on 16 vCPUs (Intel Xeon)."]}}